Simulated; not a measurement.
{"formula": "Mn6Fe6GeSi3", "space_group": "R-3m", "property": "Bader charges", "method": {"name": "r²SCAN, with Bader's analysis of the density", "program": "our DFT code", "known_error": "In our tests on over 100 crystals, our DFT code's and VASP's mean charges of an element differed by 0.01 e in the median, and by about 0.3 e at most, in perchlorates, where our DFT code's match a calculation with all the electrons."}, "notes": ["Sites are numbered by element in the order of the structure's list, and are given only where an element's atoms differ by 0.05 e or more.", "A Bader charge is not an oxidation state: in a salt it's usually smaller, and in an alloy it also counts how the atoms share the space.", "Our own script averages the atoms' charges, and gives any maximum of the density on a bond between two like atoms of a non-metal or metalloid to those atoms.", "Electrons between the atoms, as in an electride, count as an atom's unless the density has a maximum there.", "The remaining notes are on the crystal's structure and ground state.", "r²SCAN puts the magnetic metals Cr, Fe and Co too low in energy beside many of their compounds, so one that has been made can seem unstable, most of all where that element is among its competing phases.", "r²SCAN can give a metal moments that are too large, or that the real one lacks, and can choose the wrong order."], "structure": {"cell": {"a": 3.998, "c": 39.276}, "sites": [["Mn", "6c", 0, 0, 0.0638], ["Mn", "6c", 0, 0, 0.1257], ["Mn", "6c", 0, 0, 0.3738], ["Fe", "6c", 0, 0, 0.1865], ["Fe", "6c", 0, 0, 0.3106], ["Fe", "6c", 0, 0, 0.437], ["Ge", "3a", 0, 0, 0], ["Si", "3b", 0, 0, 0.5], ["Si", "6c", 0, 0, 0.2466]], "relaxed_in": "r²SCAN", "starting_structure": "a calculated one, made by putting other elements into a structure from the Materials Project or the Crystallography Open Database and relaxing it with the learned potential PET-OMat"}, "values": {"mean_charges_e": {"Mn": 0.39, "Fe": -0.24, "Ge": -0.33, "Si": -0.18}, "charges_of_unlike_sites_e": {"Mn1": 0.22, "Mn2": 0.53, "Mn3": 0.42, "Fe1": -0.26, "Fe2": -0.19, "Fe3": -0.28, "Si1": -0.07, "Si2": -0.24}, "mean_basin_volumes_Å3": {"Mn": 10.3, "Fe": 11.3, "Ge": 13.7, "Si": 12.6}}, "ground_state": {"method": "r²SCAN", "program": "our DFT code", "energy_above_hull_meV_per_atom": 87, "magnetic_order": "antiferromagnetic"}, "run_times": {"this_property": ["Our DFT code, r²SCAN single point with Bader charges (32 atoms, 361 k-points, spin-polarised): 1.9 min on 16 vCPUs (AMD EPYC)."]}}